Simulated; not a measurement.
{"formula": "ScVO4", "space_group": "I4_1/amd", "property": "point defect", "of": {"defect": "N on O's site"}, "method": {"name": "r²SCAN supercell at one k-point, searched from several starting structures in PBEsol, relaxed in VASP, given its energies by single points in our DFT code, corrected for its size, and set against HSE06's band edges, with VASP's changes of energy in a larger supercell of 192 atoms", "program": "VASP 6.6.1 for the supercells' structures, with our DFT code for their energies, our DFT code for the band edges and the permittivity, and pydefect 0.10.1 for the correction", "known_error": "Twenty-four acceptors' levels were 0.26 eV from measured ones on average, and mostly too deep; formation energies were 0.5 eV off for Schottky and Frenkel pairs, nearly all in halides, and a like calculation of neutral oxygen vacancies was 0.8 eV off; those tests had no larger supercell, with which 21 acceptors' error fell from 0.22 to 0.16 eV. All those tests but the oxygen vacancies' had VASP's energies for the supercells, and not our DFT code's. The cells weren't relaxed again in our DFT code, which would usually change the energies only slightly. A capture's relaxation and emission peak are more sensitive to that."}, "notes": ["Charges from +3 to −1 were calculated, in a supercell of 72 atoms whose images lie 9.6 Å apart. There, at one mean-value k-point, away from Γ, VASP relaxed 26 defect structures with PBEsol, and then, with r²SCAN, the best at each charge that the defect held. A relaxation stops, often at its first step in the second functional, once it is predicted to gain under 4 meV more in the first or 8 meV in the second, and that gain is counted. One that runs out of steps may have up to 50 meV left. The size correction (after Kumagai and Oba) uses a static permittivity of 13 to 28 by axis.", "No charge more positive than +3 was calculated, though it may reach one, so a level may be missing, and the formation energy too high. Only the nearest neighbours are listed, so longer bonds may be left out. In such a compound of V, HSE06's gap may be too wide as well as too narrow, and the levels' depths err with it. The edges' error also passes into the formation energies of charged states, and of those with a shallow or localised carrier.", "The remaining notes are on the crystal's structure and ground state.", "In our tests on thirteen oxides of pentavalent V, the gap in r²SCAN was from 13% narrower than the measured one to 30% wider, and more often wider."], "values": {"host_band_gap_eV": 4.16, "stable_charges": [3, 1, -1], "further_charges_may_be_stable": true, "transition_levels": [{"charges": "+3/+1", "above_valence_band_eV": 1.68, "below_conduction_band_eV": 2.49}, {"charges": "+1/-1", "above_valence_band_eV": 1.97, "below_conduction_band_eV": 2.2}], "formation_energy_with_fermi_level_at_valence_band_top_eV": {"+3": -1.6, "+2": 0.32, "+1": 1.75, "0": 3.71, "-1": 5.68}, "formation_energy_with_fermi_level_in_mid_gap_eV": 3.6, "growth_for_these_energies": {"favours_the_defect": "most", "chemical_potentials_from_elements_at_0_K_eV": {"N": -1.03, "O": -2.44}, "in_equilibrium_with": ["N₂ gas at 1000 K and 1 bar", "solid Sc₂O₃ from the Materials Project", "solid V₄O₇ from the Materials Project"]}, "capture_of_a_carrier": {"charge_before": 0, "captures": "electron", "zero_phonon_line_eV": 2.2, "relaxation_energy_eV": null, "mean_phonon_energy_meV": null, "huang_rhys_factor": null, "classical_barrier_to_nonradiative_capture_eV": null, "emission_peak_if_radiative_eV": null, "emission_width_at_300_K_eV": null}}, "structure": {"origin_choice": 2, "cell": {"a": 6.781, "c": 6.116}, "sites": [["Sc", "4a", 0, 0.75, 0.125], ["V", "4b", 0, 0.25, 0.375], ["O", "16h", 0, 0.0571, 0.197]], "relaxed_in": "r²SCAN", "starting_structure": "a measured one from the Crystallography Open Database"}, "ground_state": {"method": "r²SCAN", "program": "our DFT code", "energy_above_hull_meV_per_atom": 0, "magnetic_order": "none"}, "notes_on_the_results": {"notes": ["Aligned by the mean electrostatic potential, HSE06's valence-band top lies 0.65 eV below r²SCAN's, and its conduction-band bottom 0.53 eV above r²SCAN's, whose gap is 2.99 eV with the supercell's settings. Unless it is said below, a deep level stays put while those edges move, so its depth changes by that edge's shift.", "The formation energies and levels are from single points in our DFT code with r²SCAN, at the same k-point, on the structures that VASP relaxed: the perfect cell's and the defect's at charges of +3, +2, +1, 0 and −1, and also as the trapped hole distorts it. The elements' energies are our DFT code's too, as the chemical potentials are. The structures, the spins, the orbitals that decide which states count, the changes in the larger supercell and the relaxation that follows a capture are VASP's. So are r²SCAN's own gap and band edges above, and the energy by which the perfect crystal traps a carrier, which therefore compares only roughly with the energies here.", "With r²SCAN, VASP also relaxed the states that are stable or nearly so in a larger supercell, of 192 atoms whose images lie 13.6 Å apart, and corrected them likewise. That changed their energies by +0.07 eV at +3, +0.08 eV at +2, −0.02 eV at +1, 0.00 eV at 0, −0.03 eV at 0 with the hole trapped and +0.03 eV at −1. The results include those changes, while the structures, the relaxation that follows a capture and any other state's energy are the first cell's. Counting from the valence-band top, the first cell alone gave (+3/+1) at 1.72 eV; (+1/−1) at 1.94 eV.", "The level (+3/+1) takes more than one electron at once (negative U), and there the charge +2 lies 0.25 eV higher. The level (+1/−1) takes more than one electron at once, but there the charge 0 lies 0.00 eV higher, so near that a negative U isn't shown.", "At a charge of −1, it has 1 V at 1.68 Å and 1 Sc at 2.11 Å, where O had 1 V at 1.70 Å and 1 Sc at 2.13 Å. At a charge of +1, it has 1 O at 1.44 Å, 1 V at 1.84 Å and 1 Sc at 2.31 Å, where O had 1 V at 1.70 Å and 1 Sc at 2.13 Å, and lies 0.5 Å off the site, and one O atom has moved 1.1 Å towards the defect's site. At a charge of +3, it has 2 O at 1.35 to 1.44 Å, where O had 1 V at 1.70 Å and 1 Sc at 2.13 Å (of which 1 Sc is now 3.97 Å away and 1 V is now 1.95 Å away), and lies 1.8 Å off the site, and 2 O atoms have moved 0.7 to 0.8 Å towards the defect's site.", "At a charge of 0 the defect can capture an electron from the conduction-band bottom, which frees 2.20 eV. The energy that the atoms then give to phonons is too sensitive to the small forces that were left on the initial structure, so it isn't given, and nor is what follows from it. Any error in HSE06's gap passes into these energies. This capture is at the level (0/−1), 1.97 eV above the valence-band top and 2.20 eV below the conduction-band bottom. That isn't among the levels above, since the state at a charge of 0 misses being stable by 0.00 eV where it comes nearest. In that state, with one unpaired electron and 63% of the atoms' spin on one N, it has 1 V at 1.76 Å and 1 Sc at 2.18 Å, where O had 1 V at 1.70 Å and 1 Sc at 2.13 Å. The electron is taken from its band's edge, though by this method it first traps itself in this crystal, by 0.17 eV, which would lower the zero-phonon line by as much.", "N₂ and O₂ are taken as no richer than at 1000 K and 1 bar, and all else is at 0 K. With the Fermi level less than 0.53 eV above the valence-band top its energy is below zero, so it would form until it had pushed the Fermi level back."]}, "run_times": {"this_property": ["Our DFT code, r²SCAN single point, 8 runs: from 4 s (12 atoms, 4×4×4 k-mesh) to 28 s (72 atoms, 1 k-point, spin-polarised) on 4 vCPUs (Intel Xeon), summing to 2.2 min.", "Our DFT code, HSE06 single point (12 atoms, 32 k-points): 7 s on 16 vCPUs (AMD EPYC).", "Our DFT code, r²SCAN single point with band energies, 2 runs (12 atoms, 5×5×5 k-mesh): 4 s (bands at 4 k-points) and 27 s (bands at 16 k-points) on 4 vCPUs (Intel Xeon).", "Our DFT code, r²SCAN DFPT Γ-point phonons, permittivity and Born charges with their ground state (12 atoms, 4×4×4 k-mesh, further k-points of its own for the field's response): 4 s on one H100 GPU.", "pydefect, finite-size charge corrections, 40 runs: 2 to 5 s each on 4 vCPUs, summing to 1.7 min.", "Its runs, timed or not, include those on the perfect crystal, and any on an element, but not those behind its hull of competing phases."]}}